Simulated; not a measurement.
{"formula": "Lu(SeO3)F", "space_group": "P2_1/c", "property": "band gap", "method": {"name": "HSE06, without phonons or spin–orbit coupling, but for the values that name the coupling", "program": "dft", "known_error": "In our tests on crystals other than halides to which it gave 4 to 6 eV, HSE06 missed 14 measured band gaps by 0.4 eV on average, nearly always too narrow, and 28 edges of absorption by as much, either way."}, "notes": ["HSE06's band edges were sought on its k-mesh, at points where the ground state's bands lie at or near their edges, and where its own levels pointed to a narrower gap. So a place that symmetry doesn't fix is usually taken from those bands, and is only rough.", "Coordinates of k are in the reciprocal axes of the conventional cell."], "structure": {"cell": {"a": 6.493, "b": 6.845, "c": 7.071, "beta": 98.32}, "sites": [["Lu", "4e", 0.137, 0.1407, 0.3255], ["Se", "4e", 0.3538, 0.6195, 0.2897], ["O", "4e", 0.1746, 0.0302, 0.6476], ["O", "4e", 0.1773, 0.6923, 0.7788], ["O", "4e", 0.4813, 0.1853, 0.3619], ["F", "4e", 0.1625, 0.119, 0.0259]], "relaxed_in": "r²SCAN", "starting_structure": "a calculated one from the Materials Project"}, "values": {"band_gap_eV": 5.86, "gap_type": "indirect", "valence_top_at": "Γ", "conduction_bottom_at": "zone-boundary point k = (0, 0.5, 0.5)", "least_direct_gap_eV": 6.05, "least_direct_gap_at": "near k = (0.06, 0.38, 0.24)", "band_gap_with_spin_orbit_eV": 5.82}, "ground_state": {"method": "r²SCAN", "program": "dft", "energy_above_hull_meV_per_atom": 6, "band_gap_eV": 4.84, "magnetic_order": "none"}, "notes_on_the_results": {"notes": ["The gap with spin–orbit coupling is HSE06's, less the 0.04 eV that the coupling takes from the gap in r²SCAN on this structure."]}, "run_times": {"this_property": ["HSE06 single point with band energies (24 atoms, 3×3×3 k-mesh, bands at 10 k-points): 42 s on 16 vCPUs (AMD EPYC).", "r²SCAN+SOC single point with band energies (24 atoms, 36 k-points, with a search for the band edges over many further k-points): 29 s on 16 vCPUs (AMD EPYC).", "Together these used 19 vCPU-minutes.", "Of these, the runs added for a study of the band edges with spin–orbit coupling (methods run: r²SCAN+SOC) used 7.7 vCPU-minutes.", "A calculation may also rest on runs that weren't added for it."]}}